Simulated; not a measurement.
{"formula": "C13H9MnNO5", "space_group": "Imma", "property": "dielectric response", "method": {"name": "r²SCAN+rVV10 finite displacements for the vibrations and the Born charges, by forces and Berry phases, and HSE06 perturbation theory for the electronic permittivity, at 0 K, in its magnetic order", "program": "dft", "known_error": "In our tests of this method on magnetic insulators in which HSE06 gave a value, most of them with a U, the electronic permittivity was typically 5% from the measured one (12 crystals, whose mean errors reached 10%), and the static one typically 7% (15, many measured at room temperature, whose mean errors reached 21%), but no tested crystal was molecular or hydrogen-bonded."}, "notes": ["Perturbation theory here doesn't take r²SCAN with spin, so the electronic permittivity is HSE06's, on the same structure.", "Harmonic stretches of bonds to H lie several per cent above the real ones.", "Any group that turns in the real crystal, and would add to the static permittivity, is held here in one orientation.", "The indices and the reflectance, at normal incidence, hold well below the gap and above the vibrations, and the polarisability is by Clausius and Mossotti's relation. A single permittivity is a mean over directions, and the single index and the reflectance follow from the mean electronic permittivity. The principal indices are listed lowest first, and the birefringence is their spread.", "Tensors have x along a and y in the plane of a and b, and a Born tensor is that of the atom at its site's listed position, with a row for each direction of the field. An element's sites are numbered in the structure's order.", "The listed frequencies are harmonic, at Γ and transverse, with each degenerate set given once, and a negative one is imaginary. Stability away from Γ wasn't calculated.", "The remaining notes are on the crystal's structure and ground state.", "Without a U, the gap in r²SCAN+rVV10 of a compound with moments on an open d shell can be several times too narrow.", "r²SCAN+rVV10 can choose the wrong magnetic order, or give one to a crystal that really has none."], "caution": "Some of these results are doubtful; see the notes after them.", "values": {"static_permittivity": 3.98, "electronic_permittivity": 2.71, "ionic_permittivity": 1.27, "refractive_index": 1.65, "principal_refractive_indices": [1.58, 1.622, 1.734], "birefringence": 0.154, "reflectance_below_the_gap": 0.06, "electronic_polarisability_Å3_per_formula_unit": 28.0, "static_permittivity_tensor": [[4.41, 0, 0], [0, 3.8, 0], [0, 0, 3.72]], "electronic_permittivity_tensor": [[2.5, 0, 0], [0, 3.01, 0], [0, 0, 2.63]], "born_charges_e": [{"site": "N", "mean": 0.83, "tensor": [[-0.27, 0, 0], [0, 0.06, 0], [0, 0, 2.7]]}, {"site": "H1", "mean": 0.22, "tensor": [[0.15, 0, 0], [0, 0.22, 0], [0, 0, 0.29]]}, {"site": "H2", "mean": 0.15, "tensor": [[0.28, 0, 0], [0, 0.11, -0.02], [0, -0.01, 0.06]]}, {"site": "H3", "mean": 0.11, "tensor": [[0.14, 0, 0], [0, 0.05, -0.05], [0, 0.03, 0.15]]}, {"site": "H4", "mean": 0.08, "tensor": [[-0.06, 0.09, -0.03], [0.1, 0.13, 0.04], [-0.03, 0.03, 0.16]]}, {"site": "Mn", "mean": 2.55, "tensor": [[2.35, 0, 0.72], [0, 2.39, 0], [-0.17, 0, 2.92]]}, {"site": "C1", "mean": -0.17, "tensor": [[-0.07, 0, 0], [0, -0.05, 0], [0, 0, -0.4]]}, {"site": "C2", "mean": -0.24, "tensor": [[-0.05, 0, 0], [0, -0.7, -0.03], [0, -0.17, 0.03]]}, {"site": "C3", "mean": 1.97, "tensor": [[2.78, 0, 0], [0, 2.6, 0.71], [0, 0.47, 0.53]]}, {"site": "C4", "mean": -0.05, "tensor": [[0.11, 0, 0], [0, 0.06, 0.23], [0, 0.69, -0.31]]}, {"site": "C5", "mean": 0.05, "tensor": [[-0.05, 0, 0], [0, 0.04, -0.17], [0, -0.07, 0.16]]}, {"site": "C6", "mean": -0.07, "tensor": [[0.04, 0.17, 0.09], [0.03, -0.08, 0.04], [0.04, 0.03, -0.17]]}, {"site": "O1", "mean": -1.32, "tensor": [[-0.79, 0, 0], [0, -0.49, 0], [0, 0, -2.69]]}, {"site": "O2", "mean": -1.53, "tensor": [[-1.93, -0.78, -0.42], [-0.53, -1.66, -0.51], [-0.16, -0.29, -1.01]]}], "infrared_active_frequencies_cm-1": [36, 52, 76, 86, 87, 103, 117, 138, 144, 165, 175, 211, 246, 249, 265, 267, 394, 415, 457, 460, 464, 522, 524, 531, 548, 574, 653, 668, 740, 744, 765, 816, 820, 855, 894, 894, 905, 993, 1004, 1032, 1032, 1041, 1069, 1096, 1106, 1160, 1161, 1188, 1190, 1244, 1322, 1358, 1369, 1381, 1386, 1412, 1496, 1511, 1513, 1513, 1576, 1593, 1643, 3177, 3177, 3183, 3185, 3191, 3220, 3266, 3267], "permittivity_that_each_adds": [0.26, 0.0, 0.0, 0.01, 0.01, 0.0, 0.03, 0.01, 0.11, 0.25, 0.06, 0.0, 0.0, 0.0, 0.08, 0.14, 0.04, 0.0, 0.0, 0.0, 0.0, 0.0, 0.03, 0.01, 0.01, 0.0, 0.0, 0.01, 0.02, 0.0, 0.0, 0.01, 0.0, 0.01, 0.0, 0.0, 0.0, 0.0, 0.0, 0.0, 0.0, 0.0, 0.0, 0.0, 0.0, 0.0, 0.0, 0.01, 0.0, 0.01, 0.0, 0.0, 0.0, 0.0, 0.04, 0.0, 0.01, 0.0, 0.0, 0.0, 0.05, 0.0, 0.0, 0.0, 0.0, 0.0, 0.0, 0.0, 0.0, 0.0, 0.0], "other_optical_frequencies_cm-1": [-47, 5, 58, 68, 69, 74, 87, 92, 99, 101, 120, 122, 128, 143, 170, 170, 182, 204, 243, 248, 268, 299, 318, 353, 375, 382, 407, 414, 421, 462, 521, 545, 566, 570, 584, 645, 646, 654, 672, 695, 697, 702, 708, 771, 812, 822, 822, 825, 853, 854, 854, 861, 866, 907, 965, 965, 989, 991, 995, 1005, 1046, 1069, 1096, 1105, 1143, 1143, 1179, 1181, 1191, 1195, 1255, 1291, 1292, 1327, 1359, 1370, 1398, 1412, 1414, 1499, 1511, 1540, 1581, 1588, 1595, 1610, 1632, 1633, 1639, 1648, 3178, 3179, 3184, 3184, 3192, 3193, 3193, 3220, 3266, 3267], "highest_polar_longitudinal_frequency_cm-1": 3267}, "structure": {"cell": {"a": 7.184, "b": 19.56, "c": 9.202}, "sites": [["N", "4e", 0, 0.25, 0.5176], ["H", "4e", 0, 0.25, 0.9331], ["H", "8h", 0, 0.1455, 0.5191], ["H", "8h", 0, 0.14, 0.7937], ["H", "16j", 0.2033, 0.0605, 0.455], ["Mn", "4c", 0.25, 0.25, 0.25], ["C", "4e", 0, 0.25, 0.8157], ["C", "8h", 0, 0.0678, 0.0483], ["C", "8h", 0, 0.1413, 0.0957], ["C", "8h", 0, 0.1897, 0.5889], ["C", "8h", 0, 0.1889, 0.7385], ["C", "16j", 0.1677, 0.0335, 0.0242], ["O", "4e", 0, 0.25, 0.3736], ["O", "16j", 0.156, 0.1699, 0.1118]], "relaxed_in": "r²SCAN+rVV10", "starting_structure": "a measured one from the Crystallography Open Database"}, "ground_state": {"method": "r²SCAN+rVV10", "program": "dft", "energy_above_hull_meV_per_atom": 252, "magnetic_order": "antiferromagnetic"}, "notes_on_the_results": {"notes": ["Of the 1.27 that the ions add to the mean permittivity, 0.26 comes from the vibration at 36 cm⁻¹ (kinetic energy 78% C), 0.25 from that at 165 cm⁻¹ (57% Mn and 39% O) and 0.14 from that at 267 cm⁻¹ (67% Mn, 21% C and 11% O).", "The lowest optical vibration's kinetic energy is 74% C and 22% H, and the highest one's 91% H.", "The lowest frequency is too near zero to tell whether the crystal would distort, since for such a vibration a real one under 60 cm⁻¹ can't be told from an imaginary one.", "By site, the lowest vibration's kinetic energy is 47% C6, 14% C5, 14% H4 and 13% C4.", "Where the gap without exact exchange is narrow or closed, as it is here, HSE06's electronic permittivity can be far off.", "The structure's symmetry forbids piezoelectricity.", "For comparison, the crystal was relaxed again and calculated wholly in PBEsol, with a U of 3.9 eV on Mn, without dispersion forces. Its volume there is 6.0% larger. Its gap on the k-mesh is then 2.15 eV. That gives a mean electronic permittivity of 2.75 and no firm static one, with the lowest vibration at 55i cm⁻¹. That relaxation, and any run in PBEsol with phonons or Berry phases, count in this record's times, but not in its values."]}, "run_times": {"this_property": ["r²SCAN+rVV10 finite-difference Γ-point phonons with their ground state (58 atoms, 48 k-points, spin-polarised): 1.7 h on 16 vCPUs (Intel Xeon).", "r²SCAN+rVV10 single point with Berry-phase polarisation, 57 runs (58 atoms, 6×6×6 k-mesh, spin-polarised): 47 s to 8.2 min each on 16 vCPUs, summing to 4.0 h.", "HSE06 single point (58 atoms, 16 k-points, spin-polarised): 1.7 min on 16 vCPUs (Intel Xeon).", "HSE06 DFPT permittivity and Born charges with their ground state (58 atoms, 16 k-points, further k-points of its own for the field's response, spin-polarised): 13 min on 32 vCPUs (Intel Xeon).", "PBEsol+U single point, 2 runs (58 atoms, spin-polarised): 13 s (16 k-points) and 28 s (72 k-points) on 16 vCPUs (AMD EPYC).", "PBEsol+U relaxation (58 atoms, 16 k-points, spin-polarised, 9 steps): 29 s on 16 vCPUs (AMD EPYC).", "PBEsol+U single point with band energies, 2 runs (58 atoms, 72 k-points, spin-polarised): 46 s (bands at 50 k-points) and 54 s (bands at 36 k-points) on 16 vCPUs (AMD EPYC).", "PBEsol+U DFPT Γ-point phonons, permittivity and Born charges with their ground state (58 atoms, 24 k-points, further k-points of its own for the field's response, spin-polarised): 7.8 min on 16 vCPUs (Intel Xeon).", "Together these used 102 vCPU-hours."]}}